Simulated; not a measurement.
{"what": "Modifying a surface, as before an etch: added H, on bare HfN(100)", "coverage": "4 H atoms in the cell, which is 4.9 per nm², or 1/2 for each (1×1) cell of the unreconstructed face", "series": "The coverage changes, through 1, 2, 4, 6, 8, 12, 16 and 24 in the cell.", "method": "Plane-wave PAW DFT in our DFT code, with a smooth cutoff centred on 570 eV, a shifted 4×4 mesh, a dipole correction, and Gaussian smearing of 0.2 eV, extrapolated to zero. Slabs and gases were relaxed in r²SCAN+rVV10. RPBE and rev-vdW-DF2 are single points on the r²SCAN+rVV10 structures and lattice, and of those only rev-vdW-DF2 has dispersion. The cell keeps the untreated lattice, so a modified layer can be strained. Energies have no zero-point, thermal or spin–orbit terms, and none is a barrier. Each slab's energy had a search for lower electronic states, spin-polarised ones included. Each gas is the lowest of a few shapes, in each functional's own lowest spin, which needn't be the measured ground state.", "starting_surface": "Hf₃₂N₃₂, over 81.5 Å². The slab was cut from the bulk crystal, with 4 atomic layers. The lowest 2 are held at the bulk's places.", "search": "Basin hopping with short anneals, on the learned potentials PET-MAD-XS and PET-MAD-S (1.6), which have no spin, tried 7,240 structures, with the added atoms on the surface, in its bonds and beneath it. The lowest structures on like materials and with other added elements were also tried here, first on a learned potential. The surface's own atoms could move, but none was added or lost. A structure didn't count if a molecule had come off (but for a hydride that hydrogen bonds hold), if two like added atoms had bonded, if one lay among the held atoms, or if it stood over 6 Å above the starting top. DFT calculated 16 of them and relaxed 2, with PET-MAD-S choosing the optimiser's steps. DFT ranked them without spin, apart from the few that had a search for lower states. The lowest in this cell needn't be the real surface's form, nor one that it can reach.", "known_errors": "This surface's values haven't been checked against measurements. On elemental metals, r²SCAN+rVV10 overbound 14 measured adatoms by a mean 12% of their bonds (0.41 eV), and RPBE erred by 5%. Against nine measured enthalpies of reactions among main-group gases, the bare electronic energies were off by a mean 2% (0.16 eV) in r²SCAN+rVV10, 8% in RPBE, 5% in rev-vdW-DF2 and 2% in HSE06. Against four of tungsten's fluorides, which also lack spin–orbit coupling, r²SCAN+rVV10 overbound by a mean 7% (0.9 eV). Removal energies haven't been checked against measurements, and aren't etch rates. They can jump by several eV between coverages, with how well the hole heals. Of about 1,600 whose remaining atoms another calculation also reached, a fifth were over 10% lower with the rest in its lowest known form. RPBE's removal energies can be far below the others'. In one test each on Si, TiN and HfO₂, relaxing the slabs in RPBE at its own volume raised them by 1, 5 and 19% (up to 0.65 eV), which closed under a fifth of that difference. A second search, twice as hard and from another seed, ended over 0.05 eV a cell above or below the first in 3 of 78 plain overlayers, and in 33 of 76 rebuilt layers. Those 33 differed by a median 3% of the mean reaction energy (0.04 eV), and four by over 10%. On the same structures and one k-point, VASP differed from our DFT code by a mean 0.7% in both 173 reaction energies (0.01 eV) and 100 removal energies (0.03 eV).", "doubts": ["Some of these results are doubtful; see the notes after them."], "lowest_structure_in_r²SCAN+rVV10": "The added atoms lie on the surface, and break none of its back bonds.", "reaction_energies_eV (negative is downhill)": [{"reaction": "1/2 H₂(g) → H(surface)", "mean_from_the_starting_surface": {"r²SCAN+rVV10": -0.46, "RPBE": -0.21, "rev-vdW-DF2": -0.26}, "methods_on_its_sign": "they agree", "mean_from_2_to_4_in_the_cell": {"r²SCAN+rVV10": -0.35, "RPBE": -0.09, "rev-vdW-DF2": -0.15}}, {"reaction": "H(g) → H(surface)", "mean_from_the_starting_surface": {"r²SCAN+rVV10": -2.8, "RPBE": -2.5, "rev-vdW-DF2": -2.69}, "methods_on_its_sign": "they agree"}], "taking_off_an_atom": {"about": "The energy to take one atom of the surface into the gas, alone or with ligands from within 5 Å. PET-MAD-S ranked up to 12 unlike atoms that have enough within that reach, mostly with only their own and the nearest others, and DFT relaxed what the easiest of those left behind. That had no further search, so each value is an upper bound on its reaction's energy in this cell. A lone atom was taken from a modified site. Bonds and moves are net changes, since a like atom can drop into the hole. Only these products were tried.", "from_this_surface": [{"leaves_as": "HfH(g)", "its_unpaired_electrons_in_r²SCAN+rVV10": 1, "energy_eV": {"r²SCAN+rVV10": 8.4, "RPBE": 7.02, "rev-vdW-DF2": 8.33}, "methods_on_the_sign": "they agree", "bonds_cut": {"Hf–N": 5}, "its_ligands": "It had 1 of its 1 ligand already.", "atoms_tried": 2, "largest_move_of_the_rest_Å": 0.15, "doubts": ["Some of these results are doubtful; see the notes after them."], "notes_on_the_results": {"doubts": ["It's magnetic in r²SCAN+rVV10 (1.1 μB over all atoms) but hardly or not at all in RPBE, so that may be r²SCAN's known excess of magnetism."]}}], "from_the_starting_surface": [{"leaves_as": "Hf(g)", "its_unpaired_electrons_in_r²SCAN+rVV10": 2, "energy_eV": {"r²SCAN+rVV10": 8.68, "RPBE": 7.59, "rev-vdW-DF2": 8.72}, "methods_on_the_sign": "they agree", "bonds_cut": {"Hf–N": 5}, "atoms_tried": 1, "largest_move_of_the_rest_Å": 0.16}]}, "the_modified_layer": {"about": "All in r²SCAN+rVV10, as means over each group. For the surface's own atoms, two numbers are the values before and after the modification. Bonds are judged by distance. A back bond joins two of the starting surface's atoms, other than H and terminal groups, and counts as broken once it's 25% longer or another atom has gone into it. ICOHP (more negative for a stronger covalent bond, and not a bond energy) and the bond order ICOBI come from our DFT code's own, still provisional projection, and compare only between bonds of the same elements. Bader's charges are left out where their basins are in doubt. Löwdin's depend on the projection, and show only trends.", "added_atoms": [{"atoms": "4 H, bonded to 1 Hf", "height_over_those_Å": 1.87, "Bader_charge_e": -0.58, "Löwdin_charge_e": -0.3, "H–Hf": {"length_Å": 1.867, "ICOHP_eV": -3.99, "ICOBI": 0.72}}], "lowest_and_highest_added_atom_over_the_starting_top_Å": [1.96, 1.96], "mean_distance_to_the_nearest_like_added_atom_Å": {"H": 4.51}, "the_surface's_atoms": [{"atoms": "4 Hf, bonded to 1 H of the added atoms", "rise_Å": 0.25, "Bader_charge_e": [2.04, 2.24], "change_of_Löwdin_charge_e": 0.12, "back_bonds_an_atom": {"before": 5.0, "kept": 5.0}, "kept_back_bonds": {"to": "N", "length_Å": [2.238, 2.285], "ICOHP_eV": [-4.08, -3.62], "ICOBI": [0.585, 0.503]}}], "broken_back_bonds_in_the_cell": 0, "the_cell's_net_and_summed_absolute_moments_μB": {"after": [1.05, 1.0], "note": "1.0 of that last sum lies on the held atoms at the slab's back, and not in the modified layer."}}, "levels_eV": {"work_function_before_and_after": {"r²SCAN+rVV10": [2.45, 5.16], "RPBE": [2.22, 5.04], "rev-vdW-DF2": [2.84, 5.41]}, "its_change": {"r²SCAN+rVV10": 2.7, "RPBE": 2.82, "rev-vdW-DF2": 2.57}}, "other_structures": {"others_that_r²SCAN+rVV10_relaxed_to_within_0.01_to_0.2_eV_a_cell": 0, "some_with_other_sites_or_bonds (which needn't be the next lowest)": [{"r²SCAN+rVV10_energy_above_this_one_eV_a_cell": 0.3, "added_atoms": "4 H bonded to 2 Hf. Broken bonds of the surface's own: 1."}]}, "structure": {"about": "Relaxed in r²SCAN+rVV10, in Cartesian Å, and without its 32 deepest atoms.", "cell": [[9.03, 0.0, 0.0], [0.0, 9.03, 0.0], [0.0, 0.0, 26.0]], "added": ["H 6.78 2.26 10.80", "H 2.26 2.26 10.80", "H 6.77 6.77 10.80", "H 2.26 6.77 10.80"], "others": ["Hf 6.77 6.77 8.93", "Hf 2.26 6.77 8.93", "Hf 2.26 2.26 8.93", "Hf 6.77 2.26 8.93", "N 2.26 0.00 8.76", "N 2.26 4.52 8.76", "N 4.51 6.77 8.76", "N 4.52 2.26 8.76", "N 6.77 4.52 8.76", "N 0.00 6.77 8.76", "N 6.77 0.00 8.76", "N 0.00 2.26 8.76", "Hf 0.00 4.52 8.71", "Hf 9.03 0.00 8.71", "Hf 4.51 4.52 8.71", "Hf 4.51 0.00 8.71", "N 0.00 4.52 6.59", "N 0.00 0.00 6.59", "N 4.51 4.52 6.59", "N 4.51 0.00 6.59", "N 6.77 6.77 6.56", "N 2.26 6.77 6.56", "N 2.26 2.26 6.56", "N 6.77 2.26 6.56", "Hf 6.77 4.52 6.50", "Hf 0.00 6.77 6.50", "Hf 6.77 0.00 6.50", "Hf 0.00 2.26 6.50", "Hf 2.26 4.52 6.50", "Hf 4.52 6.77 6.50", "Hf 2.26 0.00 6.50", "Hf 4.52 2.26 6.50"]}, "notes_on_the_results": {"doubts": ["It's magnetic in r²SCAN+rVV10 (1.0 μB over all atoms) but hardly or not at all in RPBE, so that may be r²SCAN's known excess of magnetism."]}, "run_times": ["r²SCAN+rVV10 relaxation of the starting surface in our DFT code, with other functionals' single points (64 atoms): 7,246 s on 16 vCPUs (Intel Xeon).", "r²SCAN+rVV10 relaxations of a gas in our DFT code, with other functionals' single points, 4 runs (1 to 2 atoms): 29 to 1,340 s each on 8 vCPUs (AMD EPYC, AMD EPYC 9755, Intel Xeon).", "relaxations with the treatment undone, on the learned potential PET-MAD-S (1.6): 29 s on 32 vCPUs (AMD EPYC 9755).", "r²SCAN+rVV10 relaxations of the surfaces that products leave behind, in our DFT code, with other functionals' single points, 3 runs (63 to 66 atoms): 1,274 to 2,967 s each on 32 vCPUs (AMD EPYC, AMD EPYC 9755).", "basin hopping on the learned potentials PET-MAD-XS and PET-MAD-S (1.6), 2 runs (68 atoms): 602 to 667 s each on 16 vCPUs (AMD EPYC, Intel Xeon).", "r²SCAN+rVV10 relaxations of a coverage's candidates in our DFT code, with other functionals' single points (68 atoms): 7,829 s on 32 vCPUs (Intel Xeon Platinum 8488C).", "relaxations with a learned potential, and not DFT, 2 runs (68 atoms): 1 s each on one shared H100."]}